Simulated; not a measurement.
{"material": "amorphous SiO₂/largely crystalline HfO₂ with an oxide layer of 50% Lu and 50% Y", "family": "dipole layers between amorphous silica and largely crystalline hafnia", "design": {"dopant": "Lu", "codopant": "Y", "share": 50}, "added_cations_1e14_per_cm2": {"Lu": 3.63, "Y": 3.63}, "method": "Learned potentials made this structure. NEP89 quenched the two films, and PET-MAD relaxed them, and then, with every mass set to 25 u, melted the middle of the stack at 5000 K, held it at 3200 K for 4.5 ps, cooled it to 1400 K in 9 ps and then to 100 K, and relaxed it. r²SCAN at 500 eV (PAW, Γ point, dipole correction) then relaxed it for up to 12 steps, towards 0.12 eV/Å. Atoms tagged 0 stayed where the potentials put them, and those tagged 2 moved as one body. The undoped stacks' and crystalline oxides' values were calculated beforehand in the DFT code, with the same PAW files. A threshold shift is the vacuum step of a blank, which is the same stack with a layer of HfO₂, less this stack's.", "check_against_measurements": "This method missed its check: for six elements, differences between mean shifts were 0.32 V off, where 0.25 was allowed and predicting no change gives 0.44. That supports a large change's direction, and not its size. The other quantities are unchecked. No measured shift was compared for Lu. Measured with Y alone, in other stacks: −0.14 V for 0.1 nm of its oxide, and −0.22 V for 0.7 nm (Zheng et al., IEEE Transactions on Electron Devices, 2022).", "limits": "There is no silicon channel, gate metal or fixed charge, and the layer was put at the interface by hand. The potentials have no explicit long-range electrostatics. PET-MAD's energies favour large dipoles more than r²SCAN's do, so it probably exaggerates differences between layers. The slab's free faces can set its gap. The melt's height is fixed by an assumed volume for each oxide, which the added thickness mostly repeats.", "note": "This is one small glass. Its step scatters from glass to glass by 0.6 to 1.2 V, depending on the layer, so only the mean of many is a prediction. A state's shares are as the DFT code divides it among the atoms, and another division would give other shares.", "zero_of_the_shifts": "The blank only adds HfO₂ to HfO₂, which should shift nothing, yet its vacuum step lies 0.26 ± 0.05 V from that of the stack with no layer, for an unknown cause. So the zero of these shifts is unsure by about that much, and those from the blank were mostly more negative than the measured ones.", "threshold_shift_of_all_cells_V": {"mean": -0.373, "standard_error": 0.077, "cells": 128, "mean_from_the_stack_with_no_layer": -0.108}, "r2SCAN": {"vacuum_step_hafnia_less_silica_eV": -0.494, "slab_gap_eV": 3.845, "highest_filled_state_shares": {"O": 0.95, "Si": 0.0, "Hf": 0.04, "Y": 0.01, "Lu": 0.01}, "lowest_empty_state_shares": {"O": 0.46, "Si": 0.03, "Hf": 0.17, "Y": 0.01, "Lu": 0.33}, "threshold_shift_V": -0.928, "largest_force_left_eV_per_angstrom": 0.311, "dopants": {"Lu": {"effective_coordination_number": 5.16, "oxygen_bond_angstrom": 2.218, "share_of_its_oxygens_on_Si": 0.65, "share_of_its_oxygens_on_Hf": 0.47}, "Y": {"effective_coordination_number": 5.69, "oxygen_bond_angstrom": 2.256, "share_of_its_oxygens_on_Si": 0.23, "share_of_its_oxygens_on_Hf": 0.82}}, "Si_O_Si_bridges": 41, "oxygens_on_one_Si": 14, "O_O_bonds": 0}, "structure_from_the_learned_potentials": {"cell_angstrom": [10.5, 10.5, 29.0], "elements": "O O Si O O O O O O Si Si O Si Si Si O O O Si O O O Si O O O Si Si O O Si O O O Si O Si O O Si O O O O O Si O Si O Si Si O O Si Si Si O O O O O Si O O O O Si Si O O O O Hf Hf O Hf O O Hf O Hf O O Hf Hf O Hf O Hf O O O O O O Hf O O O O O Hf O Hf O O Hf Hf O O Hf O O O O O O O O O Hf O O O O Hf O O Hf Hf Hf O O Hf O Hf Hf O O O O O Hf O O Y O Lu O O O O O Lu O Y Y Lu Y O O O Lu O", "tags": "10000100011111010100010000011110100100011101110110011100100100010010101011121212111122212122221111112211112121212221212212112212111122222222112211111111111111111111", "positions_angstrom": [[5.283, 4.623, 10.004], [2.27, 1.735, 8.297], [4.449, 5.534, 6.1], [8.019, 7.15, 5.107], [8.524, 3.012, 6.331], [0.637, 4.156, 10.278], [5.318, 6.712, 5.359], [0.569, 9.319, 8.547], [6.514, 10.289, 7.597], [2.984, 0.825, 9.478], [0.437, 6.445, 12.657], [5.848, 8.414, 9.611], [0.667, 0.979, 11.408], [0.714, 10.193, 16.429], [6.81, 8.898, 8.415], [7.611, 0.441, 11.3], [5.598, 1.404, 5.734], [8.353, 9.033, 9.087], [6.651, 0.181, 5.999], [6.735, 7.722, 7.305], [9.37, 0.597, 7.751], [4.338, 1.525, 12.812], [8.494, 4.187, 7.444], [1.124, 5.967, 8.222], [9.398, 8.479, 6.798], [2.342, 7.92, 7.076], [1.857, 1.486, 6.709], [9.904, 3.147, 9.998], [4.211, 1.687, 10.116], [9.6, 7.268, 13.16], [7.618, 1.999, 11.743], [7.057, 4.287, 8.144], [4.756, 6.644, 11.482], [2.818, 5.676, 6.005], [5.484, 4.293, 8.489], [0.854, 2.104, 12.668], [4.62, 2.615, 6.232], [8.17, 0.663, 5.562], [8.886, 5.684, 7.028], [5.379, 8.14, 11.174], [0.066, 10.188, 12.059], [5.287, 8.255, 18.114], [1.88, 10.378, 6.477], [1.747, 7.082, 13.309], [10.429, 1.627, 10.13], [1.214, 5.615, 9.85], [4.791, 5.529, 7.695], [0.49, 3.422, 13.797], [4.423, 9.318, 11.686], [1.972, 9.331, 7.711], [1.638, 6.504, 6.756], [8.683, 3.09, 11.088], [3.867, 3.908, 11.85], [4.135, 5.259, 10.942], [9.27, 1.555, 6.427], [6.573, 7.714, 5.685], [0.469, 6.586, 10.959], [0.367, 1.914, 6.15], [4.869, 4.063, 5.5], [6.198, 2.67, 11.372], [4.868, 2.918, 7.834], [9.285, 6.987, 6.145], [3.149, 9.836, 8.703], [7.582, 1.848, 13.359], [9.59, 3.572, 8.472], [6.321, 9.27, 5.212], [4.618, 2.467, 11.507], [9.541, 9.507, 8.054], [2.136, 0.63, 10.851], [3.066, 2.214, 5.912], [2.794, 5.623, 10.149], [0.346, 6.641, 5.754], [4.946, 4.223, 19.725], [8.45, 4.168, 19.8], [0.177, 8.676, 16.396], [3.154, 0.661, 22.356], [4.66, 0.277, 18.088], [8.404, 9.752, 21.877], [4.963, 9.561, 19.729], [6.652, 7.347, 23.89], [10.184, 1.676, 18.583], [5.139, 5.607, 18.247], [10.094, 5.645, 20.109], [8.261, 1.112, 15.1], [10.153, 5.908, 22.367], [3.15, 4.534, 23.841], [8.407, 3.244, 23.463], [10.259, 0.358, 20.224], [4.905, 8.495, 23.461], [8.339, 9.778, 14.016], [1.405, 7.024, 22.075], [4.902, 1.779, 22.07], [4.904, 7.026, 22.072], [3.152, 9.784, 23.824], [3.081, 8.435, 19.568], [8.388, 9.526, 19.722], [10.207, 3.064, 20.11], [3.158, 3.11, 20.088], [1.327, 5.771, 18.188], [1.863, 10.355, 15.242], [10.152, 7.346, 23.89], [3.154, 5.907, 22.367], [1.446, 2.764, 18.218], [1.434, 4.346, 19.737], [6.585, 0.326, 20.143], [8.918, 3.095, 17.996], [6.653, 5.911, 22.364], [3.181, 1.751, 18.616], [10.158, 2.094, 23.884], [6.677, 8.329, 20.152], [8.404, 8.498, 23.462], [10.42, 8.34, 19.493], [8.409, 4.503, 21.884], [1.408, 1.778, 22.065], [1.399, 9.75, 21.877], [8.246, 5.512, 18.234], [6.656, 9.79, 23.833], [3.636, 7.76, 16.147], [4.909, 9.751, 21.878], [10.158, 4.536, 23.841], [1.447, 9.519, 19.838], [3.154, 2.091, 23.89], [6.693, 5.61, 20.303], [9.651, 6.215, 16.23], [4.899, 4.5, 21.884], [4.903, 3.243, 23.465], [8.325, 8.091, 18.204], [6.654, 4.537, 23.835], [5.534, 8.922, 16.176], [6.716, 6.888, 18.718], [9.996, 6.744, 18.199], [3.159, 5.597, 20.174], [8.402, 7.027, 22.073], [10.156, 0.659, 22.357], [6.654, 2.097, 23.886], [1.404, 8.494, 23.462], [6.654, 0.661, 22.358], [3.156, 7.344, 23.893], [10.153, 9.788, 23.832], [8.405, 1.778, 22.07], [6.699, 8.341, 12.111], [6.72, 3.133, 19.698], [1.406, 3.243, 23.463], [1.404, 4.499, 21.882], [6.86, 7.576, 15.776], [3.324, 6.805, 18.128], [4.606, 9.603, 14.469], [2.77, 8.462, 14.468], [7.259, 2.575, 16.049], [4.673, 2.914, 18.09], [10.063, 0.832, 16.246], [3.119, 0.426, 20.211], [1.356, 0.093, 17.958], [5.868, 10.293, 12.907], [1.849, 3.206, 14.65], [6.559, 1.615, 17.964], [8.597, 4.278, 16.224], [8.895, 7.947, 15.203], [8.774, 9.064, 11.93], [6.818, 0.016, 16.117], [8.5, 0.469, 18.389], [0.324, 4.837, 13.031], [2.566, 1.449, 13.959], [9.665, 3.09, 14.663]]}, "structure_after_r2SCAN": {"cell_angstrom": [10.5, 10.5, 29.0], "elements": "O O Si O O O O O O Si Si O Si Si Si O O O Si O O O Si O O O Si Si O O Si O O O Si O Si O O Si O O O O O Si O Si O Si Si O O Si Si Si O O O O O Si O O O O Si Si O O O O Hf Hf O Hf O O Hf O Hf O O Hf Hf O Hf O Hf O O O O O O Hf O O O O O Hf O Hf O O Hf Hf O O Hf O O O O O O O O O Hf O O O O Hf O O Hf Hf Hf O O Hf O Hf Hf O O O O O Hf O O Y O Lu O O O O O Lu O Y Y Lu Y O O O Lu O", "tags": "10000100011111010100010000011110100100011101110110011100100100010010101011121212111122212122221111112211112121212221212212112212111122222222112211111111111111111111", "positions_angstrom": [[5.306, 4.706, 9.974], [2.27, 1.735, 8.297], [4.449, 5.534, 6.1], [8.019, 7.15, 5.107], [8.524, 3.012, 6.331], [0.756, 4.207, 10.224], [5.318, 6.712, 5.359], [0.569, 9.319, 8.547], [6.514, 10.289, 7.597], [3.005, 0.816, 9.45], [0.562, 6.556, 12.584], [5.783, 8.485, 9.604], [0.856, 1.081, 11.437], [1.061, 10.169, 16.037], [6.81, 8.898, 8.415], [7.755, 0.492, 11.065], [5.598, 1.404, 5.734], [8.356, 9.006, 9.076], [6.651, 0.181, 5.999], [6.735, 7.722, 7.305], [9.37, 0.597, 7.751], [4.651, 1.536, 12.596], [8.494, 4.187, 7.444], [1.124, 5.967, 8.222], [9.398, 8.479, 6.798], [2.342, 7.92, 7.076], [1.857, 1.486, 6.709], [10.042, 3.187, 9.966], [4.238, 1.702, 10.004], [9.739, 7.383, 13.07], [7.724, 2.042, 11.523], [7.057, 4.287, 8.144], [4.899, 6.612, 11.548], [2.818, 5.676, 6.005], [5.484, 4.293, 8.489], [1.295, 2.251, 12.549], [4.62, 2.615, 6.232], [8.17, 0.663, 5.562], [8.886, 5.684, 7.028], [5.482, 8.113, 11.203], [0.057, 10.443, 12.168], [5.491, 8.209, 17.792], [1.88, 10.378, 6.477], [1.916, 7.237, 13.064], [10.638, 1.698, 10.12], [1.274, 5.687, 9.841], [4.791, 5.529, 7.695], [0.83, 3.495, 13.661], [4.494, 9.138, 11.971], [1.972, 9.331, 7.711], [1.638, 6.504, 6.756], [8.838, 3.155, 11.053], [3.967, 3.889, 11.783], [4.181, 5.294, 10.954], [9.27, 1.555, 6.427], [6.573, 7.714, 5.685], [0.474, 6.671, 10.875], [0.367, 1.914, 6.15], [4.869, 4.063, 5.5], [6.343, 2.726, 11.02], [4.868, 2.918, 7.834], [9.285, 6.987, 6.145], [3.149, 9.836, 8.703], [7.578, 1.872, 13.134], [9.59, 3.572, 8.472], [6.321, 9.27, 5.212], [4.781, 2.505, 11.32], [9.541, 9.507, 8.054], [2.236, 0.487, 10.838], [3.066, 2.214, 5.912], [2.85, 5.743, 10.187], [0.346, 6.641, 5.754], [5.341, 4.276, 19.227], [8.845, 4.235, 19.317], [0.509, 8.673, 16.169], [3.555, 0.678, 21.866], [5.033, 0.192, 17.552], [8.805, 9.77, 21.387], [5.317, 9.551, 19.312], [7.054, 7.365, 23.4], [10.581, 1.751, 18.138], [5.521, 5.592, 17.692], [10.504, 5.684, 19.625], [8.582, 1.204, 14.792], [10.554, 5.926, 21.877], [3.551, 4.552, 23.351], [8.808, 3.261, 22.973], [10.693, 0.417, 19.756], [5.306, 8.513, 22.971], [8.333, 9.845, 13.704], [1.806, 7.042, 21.585], [5.303, 1.796, 21.58], [5.305, 7.044, 21.582], [3.553, 9.802, 23.334], [3.373, 8.412, 19.073], [8.81, 9.533, 19.238], [10.601, 3.11, 19.656], [3.55, 3.124, 19.646], [1.691, 5.795, 17.678], [2.126, 10.328, 14.798], [10.553, 7.364, 23.4], [3.555, 5.925, 21.877], [1.861, 2.805, 17.762], [1.824, 4.388, 19.252], [6.908, 0.362, 19.657], [9.355, 3.193, 17.511], [7.054, 5.928, 21.874], [3.549, 1.781, 18.196], [10.559, 2.111, 23.394], [7.108, 8.371, 19.599], [8.805, 8.516, 22.972], [10.73, 8.382, 19.088], [8.81, 4.52, 21.394], [1.809, 1.796, 21.575], [1.8, 9.767, 21.387], [8.639, 5.587, 17.775], [7.057, 9.808, 23.343], [4.001, 7.928, 15.628], [5.31, 9.768, 21.388], [10.56, 4.554, 23.351], [1.806, 9.528, 19.364], [3.555, 2.108, 23.4], [7.052, 5.679, 19.779], [9.895, 6.324, 15.766], [5.3, 4.518, 21.394], [5.304, 3.261, 22.975], [8.728, 8.174, 17.633], [7.055, 4.554, 23.345], [5.669, 9.205, 16.008], [7.072, 6.948, 18.116], [10.406, 6.804, 17.714], [3.562, 5.613, 19.648], [8.803, 7.044, 21.583], [10.557, 0.676, 21.867], [7.055, 2.114, 23.396], [1.805, 8.511, 22.971], [7.055, 0.679, 21.868], [3.557, 7.362, 23.403], [10.554, 9.806, 23.342], [8.806, 1.795, 21.58], [6.887, 8.381, 11.952], [7.125, 3.193, 19.233], [1.808, 3.26, 22.973], [1.805, 4.516, 21.392], [6.965, 7.669, 15.731], [3.686, 6.801, 17.564], [4.808, 10.221, 14.456], [3.237, 8.626, 13.84], [7.566, 2.615, 15.715], [5.054, 2.884, 17.636], [10.399, 0.789, 15.831], [3.538, 0.411, 19.733], [1.761, 0.144, 17.5], [6.243, 10.381, 12.87], [2.14, 3.322, 14.587], [6.94, 1.621, 17.619], [8.829, 4.396, 15.796], [8.961, 8.172, 15.166], [8.982, 9.063, 11.734], [7.288, 0.021, 15.902], [8.913, 0.553, 18.005], [0.588, 4.943, 12.959], [3.075, 1.58, 13.984], [9.926, 3.052, 14.353]]}, "run_times": ["melt and quench of 2 cells with the learned potential PET-MAD, 64 runs (164 atoms): 2,047 to 5,212 s each on 4 vCPUs (AMD EPYC, Intel Xeon).", "r²SCAN relaxation, 128 runs (164 atoms): 135 to 1,045 s each on 16 vCPUs (AMD EPYC, Intel Xeon).", "HSE06 single point, 4 runs (164 atoms): 810 to 1,024 s each on 16 vCPUs (Intel Xeon)."]}